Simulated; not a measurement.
{"formula": "V4GaAsN2", "space_group": "P-6m2", "property": "magnetocrystalline anisotropy and orbital moments", "method": {"name": "r²SCAN with spin–orbit coupling, in the projected form, by second variation, summed by tetrahedra", "program": "dft", "known_error": "On 20 ferromagnetic metals in our tests, given their measured structures and orders, it had the measured easy direction for 16 and the anisotropy constant within a factor of two for 10, but another order can reverse its sign. r²SCAN has no unique form for spins that can tilt. On 60 random magnets with small cells, in the DFT code but with smearing, older PAW data and coarser k-meshes, the spin–orbit part in its multicollinear form, which we trust less, differed from the projected form's by a median of 21%, and had the other sign for 6. In the projected form, second variation came within 10% of self-consistent runs for 56 of the 58 of those that had both."}, "notes": ["In the calculated order, spins are opposed in all of the V1–V2 pairs at 2.70 Å and in none of the V1–V1 pairs at 3.01 Å. An element's sites are numbered as they come in the structure. The real crystal's pattern can be another.", "The anisotropy is for 0 K, and includes the dipolar energy. We haven't tested the orbital moments against measurements.", "The remaining notes are on the crystal's structure and ground state.", "r²SCAN can give a metal moments that are too large, or that the real one lacks, and can choose the wrong order."], "caution": "The crystal's structure or ground state is in some doubt; see the notes after the results.", "structure": {"cell": {"a": 3.015, "c": 12.026}, "sites": [["V", "2g", 0, 0, 0.3448], ["V", "2h", "1/3", "2/3", 0.1733], ["Ga", "1a", 0, 0, 0], ["As", "1d", "1/3", "2/3", 0.5], ["N", "2i", "2/3", "1/3", 0.2576]], "relaxed_in": "r²SCAN", "starting_structure": "a calculated one from the Open Quantum Materials Database"}, "values": {"anisotropy_constant_MJ_per_m3": -0.26, "anisotropy_energy_meV_per_magnetic_atom": -0.038, "easy_plane_at_right_angles_to": "c", "direction_is_clear_of_the_k_point_error": true, "orbital_moments_μB": {"spins along c": {"V1": -0.007, "V2": -0.006}, "spins along a": {"V1": -0.006, "V2": -0.01}}}, "ground_state": {"method": "r²SCAN", "program": "dft", "energy_above_hull_meV_per_atom": 95, "magnetic_order": "ferrimagnetic", "kind_of_order_is_decided_in_this_method": false}, "notes_on_the_results": {"notes": ["Spin–orbit coupling is added to the collinear state by second variation. In r²SCAN the spin moments within atomic spheres are V1 −0.74, V2 0.83, Ga −0.04, As 0.08 μB.", "The spins lie in the plane at right angles to c. Along c they cost 0.0381 meV per magnetic atom more, so K = −0.258 MJ/m³, to within about 0.031 from the k-points and how they are summed.", "In meV per magnetic atom, the energy along a less that along c is made of −0.0237 from spin–orbit coupling in second variation with smearing, −0.0001 from removing the smearing and −0.0143 from the dipolar fields between the atoms (without a sample's shape). Half the change in each element's spin–orbit energy is V +0.0075, Ga −0.0033, As −0.0277, N +0.0003. That splits what two elements cause together equally between them, and would add up to the first part if second order were exact.", "Orbital moments are means over a site's atoms, projected on orthogonalised (Löwdin) atomic orbitals, in second variation, and positive where parallel to the atom's spin.", "The dipolar part is summed over the spin density of the run without spin–orbit coupling. It leaves out each atom's field on itself, taking an atom to be all the points that lie nearest to it. With touching spheres as the atoms, it would be −0.0131 meV per magnetic atom, in place of −0.0143.", "In its projected form, r²SCAN sees the spin density only along the direction that is being tested, so a tilt of the spins away from that direction has no exchange field.", "The finest k-mesh has 3,456 points. The directions' energies are summed on it by tetrahedra, which have no smearing but converge more slowly with the k-mesh. The density, the spin and orbital moments and the elements' shares have a Gaussian smearing of 0.1 eV. The PAW data and the cutoff, of 561 eV, are the defaults of the DFT code.", "The remaining notes are on the crystal's structure and ground state.", "The magnetic order is undecided, since the lowest states are too close to rank with confidence."]}, "run_times": {"this_property": ["r²SCAN single point (8 atoms, 432 k-points, spin-polarised): 28 s on 4 vCPUs (Intel Xeon).", "NumPy and SciPy, dipolar sum over the spin density: 5 s on 4 vCPUs (Intel Xeon).", "r²SCAN single point with force-theorem magnetic anisotropy, continued from the converged state (8 atoms, 432 k-points, 3,456-point k-mesh for the non-self-consistent bands, spin-polarised): 3.2 min on 4 vCPUs (Intel Xeon).", "Together these used 15 vCPU-minutes."]}}